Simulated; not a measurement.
{"formula": "Sr2TiRh4As3", "space_group": "P-4m2", "property": "electric field gradients and quadrupole couplings", "method": {"name": "r²SCAN", "program": "dft", "known_error": "In our tests on 74 crystals, 83 quadrupole couplings of various elements lay typically 10% from the measured ones, and within 25% four times in five, though small ones can be far off."}, "notes": ["The gradients are for atoms at rest. Vzz is the tensor's principal value of largest size. A coupling is the size of eQVzz/h, for the isotope's tabulated quadrupole moment Q (Stone, IAEA, INDC(NDS)-0833, 2021). A site's number counts its element's sites in the structure's order."], "caution": "Some of these results are doubtful; see the notes after them.", "structure": {"cell": {"a": 4.147, "c": 10.791}, "sites": [["Sr", "2g", 0, 0.5, 0.2555], ["Ti", "1a", 0, 0, 0], ["Rh", "1c", 0.5, 0.5, 0.5], ["Rh", "1d", 0, 0, 0.5], ["Rh", "2g", 0, 0.5, 0.8656], ["As", "1b", 0.5, 0.5, 0], ["As", "2g", 0, 0.5, 0.6317]], "relaxed_in": "r²SCAN", "starting_structure": "a calculated one from the Alexandria database"}, "values": {"sites": {"Sr": {"Vzz_1e21_V_per_m2": 1.23, "asymmetry": 0.6, "isotope": "87Sr", "quadrupole_coupling_size_MHz": 9.05, "highest_NQR_line_MHz": 1.46}, "Ti": {"Vzz_1e21_V_per_m2": 1.56, "asymmetry": 0.0, "isotope": "49Ti", "quadrupole_coupling_size_MHz": 9.3, "highest_NQR_line_MHz": 1.99}, "Rh1": {"Vzz_1e21_V_per_m2": -2.94, "asymmetry": 0.0}, "Rh2": {"Vzz_1e21_V_per_m2": 0.39, "asymmetry": 0.0}, "Rh3": {"Vzz_1e21_V_per_m2": 18.0, "asymmetry": 0.39}, "As1": {"Vzz_1e21_V_per_m2": 1.05, "asymmetry": 0.0, "Vzz_axis": "along c", "isotope": "75As", "quadrupole_coupling_size_MHz": 7.88, "highest_NQR_line_MHz": 3.94}, "As2": {"Vzz_1e21_V_per_m2": -4.88, "asymmetry": 0.6, "Vzz_axis": "along c (towards a neighbouring Rh)", "isotope": "75As", "quadrupole_coupling_size_MHz": 36.7, "highest_NQR_line_MHz": 19.4}}}, "ground_state": {"method": "r²SCAN", "program": "dft", "energy_above_hull_meV_per_atom": 85, "magnetic_order": "none"}, "notes_on_the_results": {"notes": ["By Löwdin's projections, As1's p orbital along the axis of Vzz holds 1.23 electrons, and the two across it 1.26 each on average; As2's p orbital along the axis of Vzz holds 1.22 electrons, and the two across it 1.17 each on average. These counts move charge from anions to cations, so they compare only between sites with like neighbours, and to about 0.03 electron. In our tests an imbalance of under 0.2 electron followed the gradient poorly.", "At Sr, Ti, Rh1, Rh2 and Rh3, a coarser mesh of k-points may change the gradient by up to a quarter, or by 0.04 × 10²¹ V/m² where it is small."]}, "run_times": {"this_property": ["r²SCAN single point with electric field gradients (10 atoms, 2,250 k-points): 43 s on 16 vCPUs (Intel Xeon).", "r²SCAN single point with electric field gradients (10 atoms, 968 k-points): 1.9 min on 4 vCPUs (Intel Xeon).", "r²SCAN single point (10 atoms, 486 k-points): 82 s on 4 vCPUs (Intel Xeon).", "Together these used 24 vCPU-minutes."]}}